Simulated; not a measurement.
{"formula": "MgAg3Ga7", "space_group": "P3m1", "property": "orbital make-up of the electronic states", "method": {"name": "r²SCAN, with Löwdin's projections of the states", "program": "our DFT code", "known_error": "In our tests on 61 crystals, our DFT code and VASP agreed within 0.05 eV on a centre and 1 point on a share nine times in ten, but another choice of orbitals often changes a share by 10 to 60% of itself, and typically moves a centre by 0.1 eV, or by 0.3 for an early metal's d and 0.7 for a metal's p."}, "notes": ["Our DFT code projects the states on free atoms' orbitals, made orthogonal by Löwdin's method, and our own script averages over energy, so counts and shares are approximate.", "A shell's centre is the mean energy of the middle 80% of its filled states, over all its element's atoms, and its marks are the means around their 10% and 90% points. Its count includes its share of the bonds, so a formally empty shell has one too.", "Energies are from the Fermi level, and states are counted down to −12 eV, or −17 for Ga 4s and Ga 4p. A shell may have gaps between its marks, so its centre is a mean and needn't be a level. Weight in a distant band can pull a mark far out, and the centre too.", "Densities of states are of both spins, and are converged to about 5%, except beside narrow peaks and in dips. Those at the Fermi level are averaged over about 0.1 eV, so beside a steep edge they take in its tail.", "The rest of the states lies in shells that aren't named, such as most elements' outer s, or in no orbital, as between the atoms. Most metals' empty p shells aren't projected on, so their neighbours' counts and shares take in part of that weight."], "structure": {"cell": {"a": 5.945, "c": 6.508}, "sites": [["Mg", "1a", 0, 0, 0], ["Ag", "3d", 0.1679, 0.8321, 0.3461], ["Ga", "1b", "1/3", "2/3", 0.6972], ["Ga", "3d", 0.5098, 0.4902, 0.0245], ["Ga", "3d", 0.8206, 0.1794, 0.6595]], "relaxed_in": "r²SCAN", "starting_structure": "a calculated one from the Alexandria database"}, "values": {"filled_shells": {"Ag 4d": {"electrons_per_atom": 9.8, "centre_eV": -5.31, "lower_mark_eV": -6.4, "upper_mark_eV": -4.2}, "Ga 4s": {"electrons_per_atom": 1.3, "centre_eV": -5.65, "lower_mark_eV": -9.9, "upper_mark_eV": -1.3}, "Ga 4p": {"electrons_per_atom": 2.1, "centre_eV": -3.83, "lower_mark_eV": -8.5, "upper_mark_eV": -0.6}}, "states_at_the_fermi_level_per_eV_per_atom": 0.34, "mean_states_per_eV_per_atom_in_ranges_from_the_fermi_level": {"−1.5 to 0 eV": 0.35, "−0.3 to 0 eV": 0.36, "0 to 0.3 eV": 0.31, "0 to 1.5 eV": 0.3}, "shares_at_the_fermi_level_percent": {"Ga 4p": 64, "Ga 4s": 18, "Ag 4d": 4, "the rest": 14}, "states_at_the_fermi_level_per_eV_per_atom_of_its_element": {"Ag 4d": 0.053, "Ga 4s": 0.094, "Ga 4p": 0.34}}, "ground_state": {"method": "r²SCAN", "program": "our DFT code", "energy_above_hull_meV_per_atom": 87, "magnetic_order": "none"}, "notes_on_the_results": {"notes": ["Within 1.5 eV of the Fermi level the density of states, per eV and atom and averaged over about 0.1 eV, is highest (0.42) at the upper end of that range. Within 1.5 eV of the Fermi level it is lowest (0.23) at +0.95 eV."]}, "run_times": {"this_property": ["Our DFT code, r²SCAN single point with density of states (11 atoms, 294 k-points, 1,690-point k-mesh for the density of states): 35 s on 16 vCPUs (AMD EPYC)."]}}